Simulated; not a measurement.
{"formula": "Na3HfV2Se6", "space_group": "C2/m", "property": "band gap", "method": {"name": "HSE06, without phonons or spin–orbit coupling, but for the values that name the coupling", "program": "dft", "known_error": "In our tests on 44 magnetic insulators of 3d metals, HSE06 missed the measured gap, mostly an edge of absorption, by 0.7 eV on average, and was usually too wide."}, "notes": ["Whether the gap is direct is judged in the zone of the magnetic cell, which is twice as large as the crystal's primitive cell and folds its bands.", "HSE06 can open a false gap in a magnetic chalcogenide, pnictide or intermetallic compound of V, Cr, Fe, Co or Ni that is really a metal, or make a real gap far too wide: in one of our tests three times the measured one.", "That is with the moments along c, and is only an estimate, since a magnet's band edges may be other states in the two methods.", "The remaining notes are on the crystal's structure and ground state.", "r²SCAN can choose the wrong magnetic order, or give one to a crystal that really has none."], "caution": "Some of these results are doubtful; see the notes after them.", "structure": {"cell": {"a": 6.545, "b": 11.495, "c": 7.257, "beta": 107.71}, "sites": [["Na", "2a", 0, 0, 0], ["Na", "4g", 0, 0.3361, 0], ["Hf", "2d", 0, 0.5, 0.5], ["V", "4h", 0, 0.1721, 0.5], ["Se", "4i", 0.2311, 0, 0.7106], ["Se", "8j", 0.2422, 0.3323, 0.7167]], "relaxed_in": "r²SCAN", "starting_structure": "a calculated one from the Alexandria database"}, "values": {"band_gap_eV": 1.25, "gap_type": "indirect", "least_direct_gap_eV": 1.29, "band_gap_with_spin_orbit_eV": 1.23}, "ground_state": {"method": "r²SCAN", "program": "dft", "energy_above_hull_meV_per_atom": 0, "band_gap_eV": 0.43, "band_gap_with_spin_orbit_eV": 0.41, "magnetic_order": "antiferromagnetic", "kind_of_order_is_decided_in_this_method": false}, "notes_on_the_results": {"notes": ["HSE06's state is the lower of two that were found with the d or f orbitals filled differently, by 2 meV per atom.", "The gap with spin–orbit coupling is HSE06's, less the 0.02 eV that the coupling takes from the gap in r²SCAN on this structure.", "The remaining notes are on the crystal's structure and ground state.", "In its magnetic order, a distortion strains the crystal by up to 0.9% and shifts atoms by up to 0.10 Å, which is averaged out in the structure that is given."]}, "run_times": {"this_property": ["HSE06 single point with band energies, 2 runs (24 atoms, 18 k-points, bands at 6 k-points, spin-polarised): 2.1 to 4.5 min each on 32 vCPUs (Intel Xeon).", "PBEsol+U single point, 2 runs (24 atoms, 6 k-points, spin-polarised): 19 to 20 s each on 4 vCPUs (Intel Xeon).", "PBEsol+U search for the lowest filling of the orbitals (24 atoms, 6 k-points, spin-polarised, light settings): 8.9 min on 4 vCPUs (Intel Xeon).", "Together these used 4.2 vCPU-hours."]}}